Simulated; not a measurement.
{"property": "core-level binding energies and their shifts (XPS)", "surface": "bare C54-TiSi₂(001)", "species": "C4F6 (hexafluorobutadiene), adsorbed whole. 3 of its F are each bonded to 1 Ti of the surface; 2 of its C are each bonded to 1 Si of the surface.", "structure_from": "r²SCAN+rVV10 in our DFT code relaxed it, after a search with a learned potential. It's the lowest structure found in which the adsorbate stays whole, but the search also met a lower product of a reaction. In that functional it lies at -2.88 eV from the clean slab and the free adsorbate.", "series": ["Core levels after adsorption of the fluorocarbons on bare C54-TiSi₂(001), changing the carbon frame", "Core levels after adsorption of C4F6 on bare silicides and aluminides, changing the compound"], "slab": "The slab was cut from the bulk crystal, with 4 atomic layers. The lowest 2 are held at the bulk's places. Here its cell has 32 Ti, 64 Si, 6 F and 4 C in all, on 1.57 nm², which makes 0.64 of the added species per nm². This four-layer slab takes a slight (2×1) distortion, which is calculated and not a measured one. The clean face is metastable, as a rearranged form of a slab of 96 atoms lies about 1.1 eV lower in r²SCAN+rVV10.", "definition": "A binding energy is the energy that takes one electron out of that atom's core shell, with the other electrons relaxed and the nuclei held, as in the main line of an X-ray photoelectron spectrum (XPS). It counts from the Fermi level. For a shift from a gas, the clean face's work function is added. A shift is this line less the other, so that a positive one is a higher binding energy. Its initial-state part is the change in the depth of the shell's Kohn–Sham level without a hole, and its final-state part is the rest, which is negative where the hole is better screened. Satellites, multiplets and vibrations are left out.", "method": "Plane-wave PAW DFT in VASP 6.6.1, in r²SCAN, RPBE and PBEsol, all on that one structure, with a cutoff of 450 eV, real-space projectors, Gaussian smearing of 0.15 eV, a Γ-centred 3×3 mesh, and the Coulomb kernel cut off across the vacuum. The PAW files are Ti_sv, Si_GW, F and C. Each energy is the difference of two self-consistent total energies, with and without the hole (ΔSCF). The hole is spherical and has no spin, and the rest of the core is frozen. The runs have no spin. The electron goes to the Fermi level. Our own classical correction, for a charge and its mirror image with the calculated dipole, takes out the repulsion of the hole's periodic images. Charges are Bader's, from critic2, and count the hole's own. They're only a rough guide to a shift, since a hole makes its atom's basin swell, and the border between two atoms of one element moves easily. So a species' gain of Bader electrons overstates what the hole draws from the slab, most of all where its atom is bonded to the surface. A bond here is a distance within about 0.4 Å of the sum of two covalent radii.", "scale": "The calculation gives only differences, so each functional is made to match one measured line of each element, which no shift depends on: F 1s at 694.31 eV in HF gas (as given by Beach, 1985); C 1s at 290.84 eV in CH4 gas (as given by Wang and Chong, 2025); Ti 2p3/2 at 453.8 eV from the Fermi level in titanium (as given by the X-Ray Data Booklet); Si 2p3/2 at 107.1 eV in SiH4 gas (our estimate from the 107.3 eV that Ozaki et al., 2016 give for Si 2p, which we take for the doublet's centre).", "known_errors": "Our lab check was on faces of metals, clean and with atoms or small molecules. r²SCAN missed 19 measured shifts of the substrate's own top atoms by 0.07 eV on average, or 20% of their mean size (RPBE by 0.06 eV and PBEsol by 0.06 eV), and by 0.1 at most, and had the right sign in 15 of the 15 of 0.2 eV or more. It missed 34 binding energies by 0.20 eV on average, or 0.05% (RPBE by 0.26 eV and PBEsol by 0.27 eV), and by 0.7 at most. In a change of those from one species or surface to another it missed by 0.29 eV, or 23% of the changes' mean size. That met our own marks. It had no case like this one, with such a species on this sort of substrate, so these values' errors may be larger. The scale of Ti is set in a metallic crystal, and carries over to other materials less well. On such scales r²SCAN's binding energies of gases were off from measurements by -0.1 to +0.1 eV for Sn, -1.2 to -0.3 eV for Ti, -1.1 to -0.3 eV for Cr, +0.3 to +0.4 eV for Fe and +0.2 to +0.9 eV for Co (at most 0.3%), and no other element was tested. A distance between such a line and another element's has that error too, and shifts between like compounds should be surer. On the molecules by which we chose the PAW files, r²SCAN's shifts differed on average from those of all-electron PySCF, whose whole core relaxes, by 0.03 eV for F (3%; 8 molecules; 0.01 eV in the final-state part alone), 0.05 eV for C (1%; 10 molecules; 0.03 eV in the final-state part alone), 0.09 eV for Ti (3%; 3 molecules; 0.10 eV in the final-state part alone) and 0.18 eV for Si (7%; 6 molecules; 0.11 eV in the final-state part alone). In tests on Al, Cu or Ru, a line moved by 0.02 eV on average and 0.07 at most with the holes twice as far apart, at the same coverage (6 holes, in PBEsol); by 0.01 eV on average and 0.02 at most with a finer k-mesh (6 holes, in PBEsol); by 0.04 eV on average and 0.14 at most with a cutoff of 600 eV and exact projectors (6 holes, in r²SCAN). At the top of a tall species the holes' distance moved one by 0.11 eV. No thicker slab of a metal was tested. No shift of a surface species from a free molecule was checked against measurements, and such a one also has the error of the face's vacuum level. The lines are for this coverage, and include the field of the species in the other cells. In three PBEsol tests outside metals, a quarter of the coverage moved a line by 0.14 to 0.37 eV, or 14 to 27% of the species' change to the vacuum level. A line also depends on its structure: bonds 0.02 Å shorter moved one molecule's Hf 4f by 0.22 eV.", "substrate": {"about": "Its own lines are of a hole in a supercell of 108 atoms of the bulk crystal, at the slab's calculated lattice. The scales' crystals have lattices of their own, so even a pure metal's line can differ a little from the one that sets its scale.", "binding_energy_eV": {"Ti 2p3/2": {"r²SCAN": 453.35, "RPBE": 453.39, "PBEsol": 453.36}, "Si 2p3/2": {"r²SCAN": 98.97, "RPBE": 99.08, "PBEsol": 99.16}}, "clean_face's_work_function_eV": {"r²SCAN": 3.76, "RPBE": 3.66, "PBEsol": 3.84}, "work_function_with_the_species_in_r²SCAN_eV": 3.97}, "lines": [{"line": "F 1s", "atom": "F1", "which_is": "F in C4F6, bonded to C, and to Ti of the surface", "atoms_like_it_with_itself": 2, "bond_lengths_ang": {"C": [1.57], "surface Ti": [2.1]}, "height_over_the_clean_face's_outermost_heavy_atom_ang": 2.0, "binding_energy_eV": {"r²SCAN": 685.64, "RPBE": 685.47, "PBEsol": 685.59}, "shifts": [{"from": "free C4F6's F bonded to C (the mean of 2 such atoms, at 694.25 eV in r²SCAN, which lie from 693.71 to 694.79)", "eV": {"r²SCAN": -4.85, "RPBE": -4.92, "PBEsol": -4.8}, "initial-state_part_in_r²SCAN_eV": -0.76, "final-state_part_in_r²SCAN_eV": -4.09}], "in_r²SCAN": {"bader_charge_without_and_with_the_hole_e": [-0.63, -0.02], "species'_gain_of_bader_electrons_with_the_hole": 0.83, "range_of_the_like_atoms'_initial-state_shifts_from_this_one_eV": [0.0, 0.38], "correction_for_the_hole's_images_already_included_eV": 0.0}}, {"line": "F 1s", "atom": "F2", "which_is": "F in C4F6, bonded to C, and to Ti of the surface", "atoms_like_it_with_itself": 1, "bond_lengths_ang": {"C": [1.33], "surface Ti": [2.41]}, "height_over_the_clean_face's_outermost_heavy_atom_ang": 2.3, "binding_energy_eV": {"r²SCAN": 689.19, "RPBE": 688.95, "PBEsol": 689.01}, "shifts": [{"from": "free C4F6's F bonded to C (the one at 694.79 eV in r²SCAN, 1.31 Å from its heavy neighbour)", "eV": {"r²SCAN": -1.84, "RPBE": -1.98, "PBEsol": -1.92}, "initial-state_part_in_r²SCAN_eV": 0.75, "final-state_part_in_r²SCAN_eV": -2.59}], "in_r²SCAN": {"bader_charge_without_and_with_the_hole_e": [-0.71, -0.03], "species'_gain_of_bader_electrons_with_the_hole": 0.57, "correction_for_the_hole's_images_already_included_eV": -0.01}}, {"line": "C 1s", "atom": "C3", "which_is": "C in C4F6, bonded to 2 F and C, and to Si of the surface", "atoms_like_it_with_itself": 1, "bond_lengths_ang": {"F": [1.35, 1.49], "C": [1.52], "surface Si": [1.99]}, "height_over_the_clean_face's_outermost_heavy_atom_ang": 1.9, "binding_energy_eV": {"r²SCAN": 288.33, "RPBE": 288.11, "PBEsol": 288.23}, "shifts": [{"from": "free C4F6's C bonded to 2 F and C", "eV": {"r²SCAN": -4.01, "RPBE": -3.95, "PBEsol": -3.89}, "initial-state_part_in_r²SCAN_eV": -0.94, "final-state_part_in_r²SCAN_eV": -3.07}], "in_r²SCAN": {"bader_charge_without_and_with_the_hole_e": [0.53, -0.12], "species'_gain_of_bader_electrons_with_the_hole": 0.86, "correction_for_the_hole's_images_already_included_eV": 0.0}}, {"line": "C 1s", "atom": "C4", "which_is": "C in C4F6, bonded to 2 C and F, and to Si of the surface", "atoms_like_it_with_itself": 1, "bond_lengths_ang": {"C": [1.45, 1.52], "F": [1.57], "surface Si": [2.01]}, "height_over_the_clean_face's_outermost_heavy_atom_ang": 1.9, "binding_energy_eV": {"r²SCAN": 286.09, "RPBE": 285.95, "PBEsol": 286.08}, "shifts": [{"from": "free C4F6's C bonded to 2 C and F", "eV": {"r²SCAN": -4.31, "RPBE": -4.24, "PBEsol": -4.17}, "initial-state_part_in_r²SCAN_eV": -0.4, "final-state_part_in_r²SCAN_eV": -3.91}], "in_r²SCAN": {"bader_charge_without_and_with_the_hole_e": [-0.1, -0.89], "species'_gain_of_bader_electrons_with_the_hole": 1.02, "correction_for_the_hole's_images_already_included_eV": 0.0}}, {"line": "F 1s", "atom": "F5", "which_is": "F in C4F6, bonded to C", "atoms_like_it_with_itself": 2, "bond_lengths_ang": {"C": [1.35]}, "height_over_the_clean_face's_outermost_heavy_atom_ang": 2.9, "binding_energy_eV": {"r²SCAN": 687.22, "RPBE": 687.1, "PBEsol": 687.16}, "shifts": [{"from": "free C4F6's F bonded to C (the mean of 2 such atoms, at 694.24 eV in r²SCAN, which lie from 693.71 to 694.76)", "eV": {"r²SCAN": -3.26, "RPBE": -3.28, "PBEsol": -3.22}, "initial-state_part_in_r²SCAN_eV": -0.79, "final-state_part_in_r²SCAN_eV": -2.47}], "in_r²SCAN": {"bader_charge_without_and_with_the_hole_e": [-0.67, 0.03], "species'_gain_of_bader_electrons_with_the_hole": 0.58, "range_of_the_like_atoms'_initial-state_shifts_from_this_one_eV": [0.0, 0.14], "correction_for_the_hole's_images_already_included_eV": -0.03}}, {"line": "F 1s", "atom": "F6", "which_is": "F in C4F6, bonded to C", "atoms_like_it_with_itself": 1, "bond_lengths_ang": {"C": [1.3]}, "height_over_the_clean_face's_outermost_heavy_atom_ang": 4.4, "doubt": "The hole draws much of an electron from the slab, although it lies over 4 Å above the surface. That state may be weak in a spectrum, whose main line would then lie higher.", "binding_energy_eV": {"r²SCAN": 689.1, "RPBE": 688.94, "PBEsol": 688.99}, "shifts": [{"from": "free C4F6's F bonded to C (the one at 694.76 eV in r²SCAN, 1.31 Å from its heavy neighbour)", "eV": {"r²SCAN": -1.9, "RPBE": -1.95, "PBEsol": -1.91}, "initial-state_part_in_r²SCAN_eV": 0.21, "final-state_part_in_r²SCAN_eV": -2.11}], "in_r²SCAN": {"bader_charge_without_and_with_the_hole_e": [-0.64, 0.04], "species'_gain_of_bader_electrons_with_the_hole": 0.73, "correction_for_the_hole's_images_already_included_eV": -0.07}}, {"line": "C 1s", "atom": "C7", "which_is": "C in C4F6, bonded to 2 C and F", "atoms_like_it_with_itself": 1, "bond_lengths_ang": {"C": [1.34, 1.45], "F": [1.35]}, "height_over_the_clean_face's_outermost_heavy_atom_ang": 3.1, "binding_energy_eV": {"r²SCAN": 287.48, "RPBE": 287.25, "PBEsol": 287.38}, "shifts": [{"from": "free C4F6's C bonded to 2 C and F", "eV": {"r²SCAN": -2.92, "RPBE": -2.94, "PBEsol": -2.87}, "initial-state_part_in_r²SCAN_eV": 0.07, "final-state_part_in_r²SCAN_eV": -2.99}], "in_r²SCAN": {"bader_charge_without_and_with_the_hole_e": [0.85, -0.54], "species'_gain_of_bader_electrons_with_the_hole": 0.87, "correction_for_the_hole's_images_already_included_eV": -0.01}}, {"line": "C 1s", "atom": "C8", "which_is": "C in C4F6, bonded to 2 F and C", "atoms_like_it_with_itself": 1, "bond_lengths_ang": {"F": [1.3, 1.33], "C": [1.34]}, "height_over_the_clean_face's_outermost_heavy_atom_ang": 3.3, "binding_energy_eV": {"r²SCAN": 289.15, "RPBE": 288.88, "PBEsol": 289.01}, "shifts": [{"from": "free C4F6's C bonded to 2 F and C", "eV": {"r²SCAN": -3.19, "RPBE": -3.18, "PBEsol": -3.12}, "initial-state_part_in_r²SCAN_eV": 0.34, "final-state_part_in_r²SCAN_eV": -3.53}], "in_r²SCAN": {"bader_charge_without_and_with_the_hole_e": [1.01, 0.24], "species'_gain_of_bader_electrons_with_the_hole": 1.02, "correction_for_the_hole's_images_already_included_eV": 0.0}}, {"line": "Ti 2p3/2", "atom": "Ti9", "which_is": "surface Ti bonded to 8 Si, and to F of the species", "atoms_like_it_with_itself": 3, "bond_lengths_ang": {"Si": "2.56 to 3.00", "species F": [2.15]}, "height_over_the_clean_face's_outermost_heavy_atom_ang": 0.0, "binding_energy_eV": {"r²SCAN": 453.91, "RPBE": 453.9, "PBEsol": 453.87}, "shifts": [{"from": "the substrate's own line", "eV": {"r²SCAN": 0.55, "RPBE": 0.51, "PBEsol": 0.51}, "initial-state_part_in_r²SCAN_eV": 0.89, "final-state_part_in_r²SCAN_eV": -0.34}], "in_r²SCAN": {"bader_charge_without_and_with_the_hole_e": [1.3, 0.9], "range_of_the_like_atoms'_initial-state_shifts_from_this_one_eV": [-0.1, 0.05], "correction_for_the_hole's_images_already_included_eV": 0.0}}, {"line": "Si 2p3/2", "atom": "Si10", "which_is": "surface Si bonded to 2 Si and 4 Ti, and to C of the species", "atoms_like_it_with_itself": 2, "bond_lengths_ang": {"Si": [2.54, 2.58], "Ti": [2.61, 2.66, 2.83, 2.98], "species C": [1.99]}, "height_over_the_clean_face's_outermost_heavy_atom_ang": 0.1, "binding_energy_eV": {"r²SCAN": 99.45, "RPBE": 99.51, "PBEsol": 99.59}, "shifts": [{"from": "the substrate's own line", "eV": {"r²SCAN": 0.47, "RPBE": 0.43, "PBEsol": 0.43}, "initial-state_part_in_r²SCAN_eV": 0.43, "final-state_part_in_r²SCAN_eV": 0.04}], "in_r²SCAN": {"bader_charge_without_and_with_the_hole_e": [0.07, -0.55], "range_of_the_like_atoms'_initial-state_shifts_from_this_one_eV": [0.0, 0.06], "correction_for_the_hole's_images_already_included_eV": 0.0}}], "agreement_of_the_functionals": {"shifts_whose_sign_they_agree_on": 10, "shifts_whose_sign_they_disagree_on": 0, "their_mean_span": "0.08 eV, or 3% of the shifts' mean size"}, "clean_face's_top_atoms'_binding_energies_in_r²SCAN_eV": ["Si bonded to 2 Si and 4 Ti, 0.1 Å deep: 99.04", "Ti bonded to 8 Si, 0.1 Å deep: 453.74", "Ti bonded to 10 Si, 2.2 Å deep: 453.35", "Ti bonded to 10 Si, 2.1 Å deep: 453.68", "Si bonded to 2 Si and 5 Ti, 2.2 Å deep: 99.11"], "structure": {"about": "In Å, with z along the outward normal. The atoms with lines are numbered, and the rest of the species and the slab's nearest atoms follow.", "cell_ang": [[12.547, 0.0, 0.0], [-1.763, 12.492, 0.0], [0.0, 0.0, 21.0]], "atoms": ["F1 0.00 0.00 0.00", "F2 -2.94 2.61 0.33", "C3 -1.69 -1.61 -0.13", "C4 -1.56 -0.10 -0.07", "F5 -1.20 -2.25 0.95", "F6 -3.01 2.20 2.44", "C7 -2.02 0.56 1.14", "C8 -2.63 1.74 1.29", "Ti9 -3.93 -1.77 -1.99", "Si10 -1.16 -2.35 -1.90", "F -3.16 -1.79 0.02", "F -1.81 -0.09 2.31", "Si -2.04 0.56 -1.91", "Ti 0.72 -0.04 -1.98", "Ti -2.98 3.01 -2.04", "Si 1.36 -2.55 -2.06", "Si -3.36 -3.02 -4.15", "Si -0.75 -3.49 -4.18", "Si -4.58 0.73 -2.07", "Si -4.31 -0.41 -4.18", "Ti -1.60 -0.90 -4.02", "Si -5.72 -3.72 -2.01", "Si -2.89 -4.36 -2.02", "Ti -0.20 -4.82 -2.07", "Si -6.59 -1.26 -2.02", "Ti -6.09 -2.47 -4.21", "Si -0.28 2.55 -2.04", "Si 1.11 -1.39 -4.17"]}, "run_times": ["the ground state of a slab in VASP, in PBEsol and then RPBE and then r²SCAN (106 atoms): 2,239 s on 16 vCPUs (Intel Xeon).", "a core hole of a slab in VASP, in PBEsol and then RPBE and then r²SCAN, 10 runs (106 atoms): 2,207 to 5,049 s each on 16 vCPUs (AMD EPYC, Intel Xeon)."]}